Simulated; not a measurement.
{"formula": "ZnInGaO4", "space_group": "R3m", "property": "point defect", "of": {"defect": "Gd on In's site"}, "method": {"name": "HSE06 supercell at one k-point, with the atoms relaxed from where r²SCAN left them after a search in PBEsol, and corrected for its size, with the 4f electrons of Gd held in the core, as many as Gd³⁺ has", "program": "VASP 6.6.1, with our DFT code for the band gap and the permittivities, and pydefect 0.10.1 for the correction", "known_error": "This sort of defect wasn't checked systematically, but donors' levels deeper than 0.1 eV were 0.3 eV from measured ones on average, and anion vacancies' 0.5 eV; any level at which the 4f shell of Gd gains or loses an electron is missing, and so is any charge that needs one; those tests had no relaxation in the hybrid. This method failed a later check on impurities of many sorts, though it would have passed without the cases in Ge. It missed 11 of 52 measured levels, and we allowed at most a fifth. With each missed one put at a band edge, it was off by 17% of the gap on average, and a guess of mid-gap by 24%. That leaves out 54 more, which it hadn't settled or hadn't been run for. Of the 33 in hosts other than Ge it missed 2, and was off by 9%, against that guess's 24%."}, "notes": ["Charges from +2 to −2 were calculated, in a supercell of 63 atoms whose images lie 9.9 Å apart. There, at one mean-value k-point, away from Γ, VASP relaxed 25 defect structures with PBEsol, and then, with r²SCAN, the best at each charge that the defect held. A relaxation stops, often at its first step in the second functional, once it is predicted to gain under 4 meV more in the first or 8 meV in the second, and that gain is counted. One that runs out of steps may have up to 50 meV left. The size correction (after Kumagai and Oba) uses a static permittivity of 9.4 to 13.0 by axis.", "An electron that might trap itself beside it wasn't sought.", "The remaining notes are on the crystal's structure and ground state.", "The gap of an oxide of Zn, Cd, In or tetravalent Sn in r²SCAN is often half the real one."], "caution": "Some of these results are doubtful; see the notes after them.", "structure": {"cell": {"a": 3.311, "c": 25.764}, "sites": [["Zn", "3a", 0, 0, 0], ["In", "3a", 0, 0, 0.2157], ["Ga", "3a", 0, 0, 0.4316], ["O", "3a", 0, 0, 0.0977], ["O", "3a", 0, 0, 0.3553], ["O", "3a", 0, 0, 0.5074], ["O", "3a", 0, 0, 0.9235]], "relaxed_in": "r²SCAN", "starting_structure": "a calculated one from the Materials Project"}, "values": {"stable_charges": null, "transition_levels": null}, "ground_state": {"method": "r²SCAN", "program": "our DFT code", "energy_above_hull_meV_per_atom": 22, "magnetic_order": "none"}, "notes_on_the_results": {"notes": ["VASP then relaxed the perfect cell and three of the defect's structures in HSE06, on the same lattice. The perfect cell's atoms moved by up to 0.02 Å, which gained 0.02 eV, and the defect's structures were given the same moves beforehand. The valence-band top is the perfect cell's highest level, moved by r²SCAN's step from its k-point to the true top. The gap of 3.03 eV is HSE06's by our DFT code on r²SCAN's structure, plus the 0.02 eV by which relaxing widened it at the cell's k-point.", "With r²SCAN, VASP also ran the states that are stable or nearly so in a larger supercell, of 175 atoms whose images lie 12.8 Å apart, but at a charge of +1, a carrier that was held in the first cell didn't stay localised there. So they all keep the first cell's energies, of which that state's is less sure than usual.", "Its levels in HSE06 aren't settled, since the study in r²SCAN, with self-interaction taken out, traps a hole on it, and the hybrid binds it less than that study does, and by under 0.6 eV if at all, starting from a structure from that study.", "Counting from the valence-band top, the study from r²SCAN's energies, in HSE06's gap of 3.01 eV on r²SCAN's structure, has (+1/0) at 0.35 eV. That study's energy at a charge of +1 isn't plain r²SCAN's, whose self-interaction tends to spread a carrier. The trapped hole's energy is taken from its orbital, as calculated in the same structure without that carrier. Not all of that study's levels are settled.", "These further numbers aren't settled. By HSE06's own states, at +2, +1 and 0, (+1/0) lies 0.08 eV above the valence-band top. The energy of so spread a hole depends on the cell. At its one k-point, the perfect crystal's highest filled level lies 0.14 eV below the valence-band top, and the hole gains up to 0.18 eV by exchange with itself.", "The functionals r²SCAN and DD-RSH-CAM disagree on whether this defect can turn positive (a donor level): in r²SCAN it is stable at a charge of 0; in DD-RSH-CAM at +2, +1 and 0. A level counts here however deep it is, and needn't dope the crystal. In r²SCAN a state at a disputed charge isn't counted, so that difference may not be real. Further charges may be stable in r²SCAN. The defect has no settled list of charges in HSE06. No level has a value in two of them. These results aren't independent: each hybrid starts from r²SCAN's structures and spins and tries no other charge, and r²SCAN takes HSE06's band edges.", "Across a series of dopants on In's site in this crystal, r²SCAN, HSE06 and DD-RSH-CAM only partly agree on the trend of the levels that all three give as values. Among 10 dopants, 23 pairs of those levels have the same charges and lie at least 5% of the gap apart in some functional, and all three put 18 of these pairs in the same order. That leaves out any level that one of them doesn't settle, on which they may agree less. On whether a dopant can turn positive, negative, both or neither anywhere in the gap, they agree for 10 of the 11 whose stable charges all three give."]}, "run_times": {"this_property": ["Our DFT code, r²SCAN single point (7 atoms, 121 k-points): 4 s on 4 vCPUs (AMD EPYC).", "Our DFT code, HSE06 single point with band energies (7 atoms, 121 k-points, bands at 3 k-points): 31 s on 16 vCPUs (AMD EPYC).", "Our DFT code, r²SCAN single point with band energies (7 atoms, 432 k-points, bands at 4 k-points): 5 s on 4 vCPUs (AMD EPYC).", "Our DFT code, r²SCAN DFPT Γ-point phonons, permittivity and Born charges with their ground state (7 atoms, 256 k-points, further k-points of its own for the field's response): 15 s on 16 vCPUs (AMD EPYC).", "pydefect, finite-size charge corrections, 28 runs: 2 s each on 4 vCPUs (Intel Xeon), summing to 56 s.", "Its runs, timed or not, include those on the perfect crystal, and the semilocal search for the defect's structures."]}}